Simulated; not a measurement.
{"formula": "Li2Pd5Sn", "space_group": "I4/mmm", "property": "plasma frequency and Fermi velocity", "method": {"name": "r²SCAN", "program": "The DFT code and BoltzTraP2 26.3.1", "known_error": "In our tests on 28 metals, its plasma frequencies missed the measured ones by 13% in the median and were mostly too high, most of all in the magnets Fe and FeSn, at 1.7 and 2.6 times the measured."}, "notes": ["BoltzTraP2 interpolated the bands from 1063 irreducible k-points. The sums over the Fermi surface are at 300 K, without spin–orbit coupling. The plasma frequency is Drude's, unscreened. All electrons are taken to have one mean free path λ, which isn't calculated. Correlations that make electrons heavier are left out."], "structure": {"cell": {"a": 6.362, "c": 5.94}, "sites": [["Li", "4c", 0, 0.5, 0], ["Pd", "2a", 0, 0, 0], ["Pd", "8f", 0.25, 0.25, 0.25], ["Sn", "2b", 0, 0, 0.5]], "relaxed_in": "r²SCAN", "starting_structure": "a calculated one from the Alexandria database"}, "values": {"plasma_frequency_eV": 3.79, "rms_fermi_velocity_1e5_m_per_s": 5.11, "resistivity_times_mean_free_path_1e-16_ohm_m2": 18.3, "lowest_plasma_frequency_eV": 3.58, "highest_plasma_frequency_eV": 4.18, "resistivity_times_mean_free_path_along_best_axis_1e-16_ohm_m2": 15.0, "resistivity_times_mean_free_path_along_worst_axis_1e-16_ohm_m2": 20.6}, "ground_state": {"method": "r²SCAN", "program": "dft", "energy_above_hull_meV_per_atom": 25, "magnetic_order": "none"}, "notes_on_the_results": {"notes": ["The plasma frequency is 3.58 eV in the ab plane and 4.18 along c, with a root mean square of 3.79. On their own k-mesh, these sums have 0.32 states per eV and atom at the Fermi level.", "The resistivity times λ is 20.6 × 10⁻¹⁶ Ω m² in the ab plane and 15.0 along c, with a harmonic mean of 18.3.", "The remaining notes are on the crystal's structure and ground state.", "The crystal lies 25 meV per atom above another structure of this formula, one built by analogy with a form of Li₂Pd₅Si, in space group Pbam."]}, "run_times": {"this_property": ["r²SCAN single point with band energies, 2 runs (8 atoms, 360 k-points): 17 s (bands at 75 k-points) and 20 s (bands at 163 k-points) on 4 vCPUs (Intel Xeon).", "r²SCAN single point with band energies, 5 runs (8 atoms, 360 k-points): from 7 s to 68 s (both of those: bands at 320 k-points) on 16 vCPUs, summing to 2.1 min.", "BoltzTraP2, band interpolation and Boltzmann transport, 4 runs (8 atoms, 4 bands): from 4 s (75 irreducible k-points) to 16 s (1,063 irreducible k-points) on 4 vCPUs (AMD EPYC), summing to 33 s.", "Together these used 39 vCPU-minutes."]}}